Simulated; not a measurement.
{"formula": "V3Ru4Ge", "space_group": "R-3m", "property": "optical response and colour of a metal", "method": {"name": "r²SCAN", "program": "dft", "known_error": "In our tests on 21 metals, its reflectance near 633 nm missed the measured one by 4 percentage points in the median, but by 19 to 28 in copper, TiN and AuAl₂, and in an earlier test by 38 in VN."}, "notes": ["The spectrum is that of independent particles, without local fields or spin–orbit coupling. The free electrons' damping isn't calculated, but taken as 0.1 eV. The transitions between bands are smeared by 0.1 eV, and their lifetimes, which would smooth peaks and dips, are left out.", "A reflectance is a flat surface's at normal incidence, and the colour is that of its mirror reflection in daylight. They and ε are means over polarisations. The film is free-standing and has that mean ε, and the sunlight is AM1.5G. The sphere is far smaller than the wavelength, and a value for a range is a mean over photon energy. The dip is the lowest clear local minimum from 390 to 750 nm, and its place is only rough.", "These are the figures of the magnetic order that is given, and can change much with that order. The plasma energy and colour can be far off if the moments are false.", "The lowest plasmon is taken as the first energy at which ε₁ rises through zero with an ε₂ under 2, or under 5 if that zero is sharp. The strongest peak of energy loss can lie far higher. Over 8 eV ε₁ often grazes zero, so the plasmon can be many eV wide, and another zero could have counted. Its energy hasn't been tested against measurement.", "The remaining notes are on the crystal's structure and ground state.", "r²SCAN can give a metal moments that are too large, or that the real one lacks, and can choose the wrong order."], "values": {"unscreened_plasma_energy_of_free_electrons_eV": 3.05, "least_unscreened_plasma_energy_over_polarisations_eV": 2.18, "polarisation_of_plasmon_and_onset": "across c", "lowest_plasmon_eV": 18.05, "interband_onset_eV": null, "reflectance_percent": {"450 nm": 59, "550 nm": 62, "633 nm": 63, "650 nm": 64}, "permittivity_at_633_nm": {"ε1": 10, "ε2": 45}, "dip_in_reflectance": {"wavelength_nm": 460, "reflectance_percent": 59}, "interband_ε2": {"0.5 eV": 50, "0.75 eV": 37, "1 eV": 26, "1.25 eV": 27, "1.5 eV": 39, "2 eV": 43, "3 eV": 33, "5 eV": 12}, "colour_CIELAB": {"L*": 83, "a*": -1, "b*": 2, "C*": 2}, "sunlight_absorbed_by_an_opaque_piece_percent": 39, "daylight_through_a_10_nm_film_percent": 9, "width_of_hyperbolic_range_eV": 0.0, "absorption_of_a_small_sphere_in_water_um2_per_um3": {"400 to 700 nm": 6.9, "700 to 1350 nm": 2.3}, "mean_interband_ε2_from_800_to_2500_nm": 34}, "structure": {"cell": {"a": 4.212, "c": 20.867}, "sites": [["V", "3a", 0, 0, 0], ["V", "6c", 0, 0, 0.2531], ["Ru", "6c", 0, 0, 0.1257], ["Ru", "6c", 0, 0, 0.3773], ["Ge", "3b", 0, 0, 0.5]], "relaxed_in": "r²SCAN", "starting_structure": "a guess, made by putting other elements into another crystal's structure, and relaxing or resizing it with learned potentials"}, "ground_state": {"method": "r²SCAN", "program": "dft", "energy_above_hull_meV_per_atom": 2, "magnetic_order": "ferromagnetic"}, "notes_on_the_results": {"notes": ["The free electrons' plasma energy is 3.05 eV (3.4 across c and 2.2 along c). The plasmon is given for light polarised across c, where the crystal conducts best. That polarisation's ε₁ first rises through zero at 0.72 eV, but with an ε₂ of 44 that is too damped to count as a plasmon. The lowest zero that is sharp, or has little loss, is the plasmon at 18.05 eV.", "Up to 8 eV, the mean ε₂ of the transitions between bands has a local peak of 49 at 1.8 eV. For light polarised across c, the ε₂ of the transitions between bands is already over 1 at 0.3 eV, the lowest energy that is looked at, so no onset is given. A clear window, in which it stays under 1 just above the plasmon, is looked for only where the plasmon lies under 5 eV.", "The absorption of a small sphere of it in water has no strong, clear peak between 0.5 and 5 eV, but rises to 39 μm² per μm³ by 5 eV. The sphere's plasmon needs ε₁ near −3.5 and a small ε₂.", "From 0.37 eV to 0.72 eV, ε₁ is negative for one polarisation and positive for another, and that is the widest of several such stretches. But to count as hyperbolic it has to be larger in size than ε₂ in both, and no such range is 0.05 eV wide. Within that stretch it comes nearest at 0.48 eV, where ε is −21 + 68i across c and 14 + 45i along c."]}, "run_times": {"this_property": ["r²SCAN single point with independent-particle optics (8 atoms, 864 k-points, 130 bands, k·p interpolation between the k-points, spin-polarised): 3.2 min on 4 vCPUs (AMD EPYC)."]}}